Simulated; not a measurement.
{"formula": "BeS", "space_group": "F-43m", "property": "relaxed structure and ground state", "method": {"name": "vdW-DF-cx", "program": "VASP 6.6.1", "in_general": "The crystal is relaxed with density functional theory in VASP, a plane-wave PAW code, using vdW-DF-cx, a nonlocal van der Waals functional, with spin. DFT starts from a learned potential's guess (PET-MAD or PET-OMat) where that lies near the starting structure, and from the starting structure too where the guess goes far. A few collinear magnetic orders are tried wherever a moment survives, and the relaxation keeps the starting symmetry unless such an order lowers it. All this is at 0 K, for perfectly ordered crystals, without zero-point energy, spin–orbit coupling or a Hubbard U. VASP gives the energies, forces and stresses, and our own optimiser moves the atoms and the cell, with the stress corrected for the finite cutoff."}, "structure": {"cell": {"a": 4.864}, "sites": [["Be", "4a", 0, 0, 0], ["S", "4c", 0.25, 0.25, 0.25]], "relaxed_in": "vdW-DF-cx", "starting_structure": "a measured one from the Crystallography Open Database", "before_relaxation": {"space_group": "F-43m", "cell": {"a": 4.85}, "sites": [["Be", "4a", 0, 0, 0], ["S", "4c", 0.25, 0.25, 0.25]]}}, "values": {"volume_Å3_per_atom": 14.39, "density_g_per_cm3": 2.37, "formation_energy_eV_per_atom": -1.156, "band_gap_eV": 3.07, "least_direct_gap_eV": 5.63, "magnetic_order": "none"}, "measured": ["Measured at an unlisted temperature: a = 4.850 Å (Wyckoff, Crystal Structures, volume 1, 1963; COD 9008836). That cell is probably in the old kX units, and so may be 0.2% too short. The relaxed volume is 0.9% larger."], "notes_on_the_results": {"notes": ["Relaxed BeS: space group F-43m, 2 atoms in the primitive cell, 14.39 Å³ per atom, 2.37 g/cm³", "Neighbours: Be has 4 S at 2.11 Å [BeS₄ tetrahedron]. S has 4 Be at 2.11 Å. The shortest Be–Be distance is 3.44 Å.", "Formation energy: −1.156 eV per atom, from hcp Be (space group P6_3/mmc) and orthorhombic S₈ (space group Fddd).", "Magnetism: no moments survive from a start with parallel spins.", "Band gap (vdW-DF-cx): 3.07 eV, indirect, from Γ to X. The least direct gap is 5.63 eV, at a point near k = (0.09, 0.04, 0). Here k is in the reciprocal axes of the conventional cell."]}, "run_times": {"this_calculation": ["VASP, vdW-DF-cx single point, 2 runs (2 atoms): 7 s (9×9×9 k-mesh) and 11 s (6×6×6 k-mesh, spin-polarised, light settings) on 16 vCPUs (AMD EPYC).", "The learned potential PET-OMat, finite-difference Hessian to precondition DFT's relaxation (2 atoms): 8 s on 4 vCPUs (AMD EPYC).", "VASP, vdW-DF-cx relaxation (2 atoms, 6×6×6 k-mesh, 3 steps): 13 s on 16 vCPUs (Intel Xeon).", "VASP, vdW-DF-cx single point with band energies (2 atoms, 7×7×7 k-mesh, bands at 148 k-points): 17 s on 16 vCPUs (Intel Xeon).", "Together these used 13 vCPU-minutes."]}}